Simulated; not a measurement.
{"material": "amorphous Ga₀.₇Zr₀.₃O₁.₆₅ on SiGe", "family": "amorphous insulators on silicon, germanium and other cubic channels", "design": {"channel": "SiGe", "host": "Ga", "guest": "Zr", "share": 0.3, "nitrogen": 0}, "what": "one periodic stack of amorphous Ga₀.₇Zr₀.₃O₁.₆₅ and SiGe(001), with two interfaces", "formula": "Ga34Zr15Ge44O97Si44", "method": "A stack is periodic, with two abrupt interfaces on SiGe(001), and has no native oxide, interlayer, hydrogen or fixed charge. The insulator has just enough extra anions to take the electrons of the faces' cut bonds. The channel is an unstrained, ordered cell of eight atoms, and not a random alloy. The insulator was melted and quenched between the faces by the learned potential PET-MAD, with every mass set to 25 u, under restraints that keep the channel whole, its back bonds free of anions, the anions apart and the film unpolarised. Then r²SCAN relaxed it for up to about eight steps at one k-point, with the channel's inner planes held, and lined up the two sides by the potentials at their atoms. The insulator's edges are medians over 6 cells of the glass alone, which PET-MAD quenched and r²SCAN relaxed. They are from PBE0 with 1/ε∞ of exact exchange, in one snapshot of PET-MAD's zero-point and 300 K vibrations. The channel's edges are HSE06's at r²SCAN's lattice, with the valence edge raised as spin–orbit coupling raises r²SCAN's. The code is our DFT code, but for the channel's lattice and spin–orbit shift and the glass's ε∞, which are VASP's.", "check_against_measurements": {"summary": "This method failed its check, against internal photoemission from one group on 12 channels and photoemission from seven groups on silicon. Between channels, a change in the insulator's conduction edge over the channel's valence edge was 0.68 eV off (root mean square), where 0.5 was allowed and predicting no change gives 0.70. A change of insulator was 0.69 eV off for electrons, against 0.64, and 0.87 for holes, against 0.92. Without silica, both were about twice as far off as predicting no change. Against internal photoemission, the conduction edges of insulators other than silica lay 0.5 eV too low on silicon, on average, and 0.5 eV too high on germanium. Barriers for holes were 0.7 eV too high on average, and Al₂O₃'s and HfO₂'s on silicon 0.9 to 2.3 eV too high. Nine of the alloy channels weren't compared, SiGe among them. The channel's gap, which the barrier for electrons subtracts, is unchecked, as are the density, the permittivity and the bonds.", "properties": {}}, "caveats": ["The potential feels no long-range field, and it sets where the ions near the interface end up, and so the interface's dipole. Melting eight pairs again in r²SCAN moved their mean barriers by up to 0.7 eV, and the standard errors leave that out.", "A stack has a gap if r²SCAN gives it over 0.3 eV at its one k-point. The others are averaged in, and the mean is unsound if they are the majority.", "By our own rule, a cell is partly crystallised if its cations' strongest Bragg peak is over half a perfect crystal's. Glassy ones have 0.15 to 0.4 of it, and some lie between.", "The hybrid's gaps of these glasses can miss those of real films by about 2 eV either way. Silica's is 9.9 eV against a measured 8.9 (Afanas'ev and Stesmans, 2000)."], "this_stack": {"electron_barrier_ev": 0.618, "hole_barrier_ev": 3.801, "r2scan_gap_at_one_k_point_ev": 0.936}, "mean_of_all_stacks": {"electron_barrier_ev": 0.588, "hole_barrier_ev": 3.833, "percent_with_a_gap": 100.0}, "partly_crystallised": false, "strongest_bragg_peak_of_the_cations": 0.211, "mean_atom_of_the_channel_faces": {"bonds_to_insulator_anions": 2.062, "bonds_to_insulator_cations": 0.0, "bonds_along_the_face": 0.0, "share_with_under_four_bonds": 0.0}, "largest_force_left_ev_angstrom": 0.097, "quench_ps": 14.7, "structure_from_learned_potential": {"lattice_angstrom": [[11.106, 0.0, 0.0], [0.0, 11.106, 0.0], [0.0, 0.0, 32.339]], "sites_fractional": [["Si", 0.0186, 0.0268, 0.4371], ["Ge", 0.2232, 0.2527, 0.4321], ["Si", 0.0371, 0.517, 0.4323], ["Ge", 0.2278, 0.7383, 0.4219], ["Si", 0.5365, 0.0177, 0.4344], ["Ge", 0.7486, 0.2303, 0.4299], ["Si", 0.5232, 0.518, 0.4319], ["Ge", 0.723, 0.738, 0.4322], ["Si", 0.1206, 0.382, 0.3832], ["Ge", 0.3795, 0.1234, 0.3944], ["Si", 0.1125, 0.8876, 0.3869], ["Ge", 0.3852, 0.6233, 0.3865], ["Si", 0.6269, 0.3767, 0.3897], ["Ge", 0.8838, 0.117, 0.3865], ["Si", 0.6193, 0.8778, 0.3859], ["Ge", 0.8842, 0.6273, 0.393], ["Si", 0.0014, 0.249, 0.3433], ["Ge", 0.2505, 0.0043, 0.3459], ["Si", 0.9981, 0.7532, 0.3451], ["Ge", 0.2526, 0.5033, 0.3428], ["Si", 0.5017, 0.2504, 0.3469], ["Ge", 0.749, 0.9988, 0.3435], ["Si", 0.5024, 0.7516, 0.3432], ["Ge", 0.7528, 0.5031, 0.3465], ["Si", 0.1223, 0.125, 0.3005], ["Ge", 0.3778, 0.375, 0.3005], ["Si", 0.1223, 0.625, 0.3005], ["Ge", 0.3778, 0.875, 0.3005], ["Si", 0.6223, 0.125, 0.3005], ["Ge", 0.8778, 0.375, 0.3005], ["Si", 0.6223, 0.625, 0.3005], ["Ge", 0.8778, 0.875, 0.3005], ["Si", 0.0027, 0.0, 0.2576], ["Ge", 0.2472, 0.25, 0.2576], ["Si", 0.0027, 0.5, 0.2576], ["Ge", 0.2472, 0.75, 0.2576], ["Si", 0.5027, 0.0, 0.2576], ["Ge", 0.7472, 0.25, 0.2576], ["Si", 0.5027, 0.5, 0.2576], ["Ge", 0.7472, 0.75, 0.2576], ["Si", 0.1223, 0.375, 0.2146], ["Ge", 0.3778, 0.125, 0.2146], ["Si", 0.1223, 0.875, 0.2146], ["Ge", 0.3778, 0.625, 0.2146], ["Si", 0.6223, 0.375, 0.2146], ["Ge", 0.8778, 0.125, 0.2146], ["Si", 0.6223, 0.875, 0.2146], ["Ge", 0.8778, 0.625, 0.2146], ["Si", 0.0027, 0.25, 0.1717], ["Ge", 0.2472, 0.0, 0.1717], ["Si", 0.0027, 0.75, 0.1717], ["Ge", 0.2472, 0.5, 0.1717], ["Si", 0.5027, 0.25, 0.1717], ["Ge", 0.7472, 0.0, 0.1717], ["Si", 0.5027, 0.75, 0.1717], ["Ge", 0.7472, 0.5, 0.1717], ["Si", 0.1223, 0.125, 0.1288], ["Ge", 0.3778, 0.375, 0.1288], ["Si", 0.1223, 0.625, 0.1288], ["Ge", 0.3778, 0.875, 0.1288], ["Si", 0.6223, 0.125, 0.1288], ["Ge", 0.8778, 0.375, 0.1288], ["Si", 0.6223, 0.625, 0.1288], ["Ge", 0.8778, 0.875, 0.1288], ["Si", 0.0065, 0.9957, 0.0873], ["Ge", 0.2437, 0.2522, 0.0872], ["Si", 0.008, 0.5011, 0.0822], ["Ge", 0.247, 0.7508, 0.0847], ["Si", 0.5045, 0.9994, 0.0832], ["Ge", 0.7465, 0.2509, 0.0856], ["Si", 0.5074, 0.5, 0.0877], ["Ge", 0.7539, 0.7477, 0.0832], ["Si", 0.1335, 0.374, 0.0392], ["Ge", 0.3673, 0.1278, 0.0443], ["Si", 0.1068, 0.8622, 0.0428], ["Ge", 0.3944, 0.6299, 0.0455], ["Si", 0.6233, 0.3799, 0.0434], ["Ge", 0.8868, 0.1288, 0.0473], ["Si", 0.6334, 0.8775, 0.0391], ["Ge", 0.8979, 0.6359, 0.0359], ["Si", 0.0187, 0.23, 0.0021], ["Ge", 0.2196, 0.0096, 0.0027], ["Si", 0.961, 0.7745, 0.9765], ["Ge", 0.2883, 0.4941, 0.9986], ["Si", 0.4815, 0.2681, 0.0061], ["Ge", 0.7841, 0.9976, 0.9989], ["Si", 0.5323, 0.7289, 0.9997], ["Ge", 0.7401, 0.5148, 0.9968], ["O", 0.0422, 0.156, 0.8885], ["Ga", 0.6212, 0.2534, 0.6277], ["Ga", 0.5372, 0.8424, 0.9094], ["Zr", 0.972, 0.6952, 0.6018], ["O", 0.3171, 0.1872, 0.9117], ["O", 0.01, 0.5142, 0.7799], ["O", 0.2493, 0.9516, 0.9523], ["Ga", 0.8209, 0.8717, 0.7565], ["Ga", 0.2685, 0.786, 0.5143], ["O", 0.8569, 0.7111, 0.9489], ["O", 0.8223, 0.2126, 0.7245], ["O", 0.4295, 0.0071, 0.8233], ["O", 0.8491, 0.7665, 0.6352], ["O", 0.4552, 0.453, 0.4694], ["Ga", 0.1274, 0.5141, 0.8834], ["Zr", 0.5264, 0.9475, 0.7781], ["Ga", 0.6407, 0.9004, 0.5095], ["O", 0.8704, 0.7065, 0.8451], ["O", 0.7588, 0.0544, 0.9484], ["Ga", 0.983, 0.2808, 0.4876], ["Zr", 0.8054, 0.9065, 0.8499], ["O", 0.514, 0.9473, 0.4774], ["Ga", 0.6179, 0.1187, 0.9328], ["O", 0.647, 0.4119, 0.647], ["O", 0.1269, 0.6241, 0.7015], ["O", 0.0997, 0.1197, 0.9797], ["Zr", 0.258, 0.7531, 0.9249], ["O", 0.1409, 0.6153, 0.4466], ["Ga", 0.7253, 0.6047, 0.7371], ["Ga", 0.4056, 0.7637, 0.6711], ["O", 0.1269, 0.38, 0.9218], ["Zr", 0.3313, 0.3815, 0.8155], ["O", 0.0156, 0.8708, 0.7186], ["Ga", 0.3374, 0.1646, 0.6286], ["O", 0.1859, 0.0197, 0.7632], ["Zr", 0.0919, 0.456, 0.6602], ["Ga", 0.1735, 0.306, 0.5652], ["O", 0.7622, 0.4752, 0.9409], ["O", 0.2665, 0.4346, 0.5534], ["O", 0.1549, 0.7446, 0.5547], ["O", 0.255, 0.1825, 0.837], ["O", 0.9198, 0.5287, 0.6366], ["O", 0.2488, 0.2842, 0.7642], ["O", 0.7653, 0.928, 0.7078], ["Ga", 0.1782, 0.2598, 0.8834], ["O", 0.452, 0.0129, 0.7217], ["O", 0.9291, 0.3048, 0.9724], ["Ga", 0.1517, 0.5913, 0.7573], ["O", 0.1378, 0.5807, 0.6147], ["O", 0.2351, 0.3326, 0.4795], ["O", 0.4474, 0.2862, 0.6329], ["Zr", 0.9177, 0.3518, 0.7545], ["O", 0.0864, 0.1591, 0.4521], ["Zr", 0.0648, 0.989, 0.9201], ["Ga", 0.6322, 0.4538, 0.8114], ["O", 0.5513, 0.8434, 0.6707], ["Ga", 0.9519, 0.6618, 0.7991], ["O", 0.9607, 0.5314, 0.8967], ["Zr", 0.6347, 0.2579, 0.7428], ["Zr", 0.8022, 0.6366, 0.8972], ["O", 0.4266, 0.5442, 0.6124], ["O", 0.3602, 0.7699, 0.6152], ["Ga", 0.6791, 0.0267, 0.5824], ["O", 0.2736, 0.1489, 0.6844], ["O", 0.584, 0.27, 0.9076], ["O", 0.034, 0.3646, 0.7097], ["Ga", 0.3146, 0.29, 0.7126], ["O", 0.6135, 0.1134, 0.7692], ["O", 0.9143, 0.7639, 0.5503], ["O", 0.997, 0.2207, 0.7997], ["O", 0.7082, 0.9791, 0.6364], ["O", 0.9978, 0.0779, 0.657], ["O", 0.5533, 0.1665, 0.9816], ["Zr", 0.3475, 0.0212, 0.8761], ["O", 0.7915, 0.0811, 0.8495], ["O", 0.681, 0.5053, 0.8633], ["O", 0.2722, 0.8342, 0.4627], ["O", 0.5059, 0.3542, 0.8007], ["O", 0.4769, 0.3361, 0.7169], ["O", 0.6072, 0.1697, 0.5811], ["Ga", 0.4199, 0.317, 0.9163], ["O", 0.5966, 0.5744, 0.7719], ["O", 0.1817, 0.9473, 0.8774], ["O", 0.976, 0.9555, 0.4772], ["O", 0.7674, 0.9908, 0.5354], ["Ga", 0.1142, 0.7883, 0.6845], ["O", 0.0189, 0.9973, 0.5673], ["O", 0.4281, 0.6171, 0.6981], ["O", 0.7979, 0.4637, 0.7184], ["Zr", 0.4581, 0.4539, 0.6617], ["O", 0.4049, 0.3652, 0.974], ["O", 0.0914, 0.8215, 0.6291], ["O", 0.3064, 0.5409, 0.7763], ["O", 0.9206, 0.9153, 0.9839], ["Ga", 0.9149, 0.1848, 0.8507], ["O", 0.5716, 0.8981, 0.5635], ["Ga", 0.2879, 0.0063, 0.7148], ["Ga", 0.956, 0.3806, 0.9238], ["Ga", 0.1568, 0.1672, 0.791], ["Ga", 0.706, 0.3744, 0.8977], ["O", 0.4277, 0.0224, 0.6295], ["Ga", 0.1471, 0.8979, 0.5804], ["Ga", 0.7195, 0.8141, 0.6642], ["O", 0.2959, 0.9232, 0.5519], ["O", 0.6312, 0.1615, 0.6795], ["Zr", 0.829, 0.0914, 0.6763], ["O", 0.6257, 0.6256, 0.9844], ["O", 0.8277, 0.1953, 0.6225], ["O", 0.6831, 0.7944, 0.8888], ["O", 0.2714, 0.8507, 0.6944], ["O", 0.5209, 0.0101, 0.9077], ["O", 0.0824, 0.7905, 0.9487], ["O", 0.6345, 0.1222, 0.4438], ["Ga", 0.5475, 0.0132, 0.6717], ["O", 0.0326, 0.2528, 0.5403], ["O", 0.996, 0.438, 0.4711], ["Ga", 0.0772, 0.8903, 0.7702], ["O", 0.6182, 0.6201, 0.4464], ["O", 0.7493, 0.3577, 0.7874], ["O", 0.1597, 0.3985, 0.8435], ["O", 0.2645, 0.5961, 0.9584], ["O", 0.3864, 0.8308, 0.8862], ["O", 0.9327, 0.9135, 0.8925], ["O", 0.4474, 0.7895, 0.767], ["O", 0.2729, 0.4121, 0.676], ["Zr", 0.2871, 0.6107, 0.5827], ["Ga", 0.9142, 0.9136, 0.5279], ["O", 0.7447, 0.8044, 0.4812], ["O", 0.8268, 0.2468, 0.4768], ["O", 0.6939, 0.6486, 0.6832], ["O", 0.8408, 0.7041, 0.7579], ["O", 0.8528, 0.3085, 0.8844], ["O", 0.0802, 0.3257, 0.6165], ["O", 0.3836, 0.4145, 0.8741], ["Zr", 0.9962, 0.1608, 0.6031], ["Ga", 0.4402, 0.633, 0.7557], ["Ga", 0.7761, 0.5093, 0.6619], ["O", 0.2213, 0.1606, 0.5895], ["Ga", 0.4238, 0.9049, 0.5879], ["O", 0.3377, 0.6313, 0.5201], ["O", 0.1941, 0.6587, 0.8798], ["O", 0.4674, 0.7811, 0.9583], ["Ga", 0.3175, 0.4678, 0.4988], ["O", 0.1044, 0.7315, 0.7876], ["O", 0.6928, 0.883, 0.7955], ["O", 0.932, 0.9198, 0.797]]}, "structure_after_r2scan": {"lattice_angstrom": [[11.106, 0.0, 0.0], [0.0, 11.106, 0.0], [0.0, 0.0, 32.339]], "sites_fractional": [["Si", 0.0125, 0.023, 0.4346], ["Ge", 0.2181, 0.2485, 0.4301], ["Si", 0.033, 0.5128, 0.4305], ["Ge", 0.2235, 0.7351, 0.4211], ["Si", 0.5306, 0.0164, 0.4315], ["Ge", 0.7417, 0.2291, 0.4282], ["Si", 0.5191, 0.5183, 0.4314], ["Ge", 0.719, 0.7376, 0.4313], ["Si", 0.1179, 0.3786, 0.382], ["Ge", 0.3744, 0.1226, 0.3939], ["Si", 0.1113, 0.8846, 0.3864], ["Ge", 0.3818, 0.6232, 0.3866], ["Si", 0.6228, 0.3764, 0.3898], ["Ge", 0.8785, 0.1174, 0.3856], ["Si", 0.6167, 0.8754, 0.385], ["Ge", 0.8804, 0.6271, 0.3933], ["Si", 0.999, 0.2466, 0.3424], ["Ge", 0.2487, 0.002, 0.3452], ["Si", 0.9957, 0.7517, 0.3448], ["Ge", 0.2509, 0.5012, 0.3424], ["Si", 0.4995, 0.2497, 0.3466], ["Ge", 0.7468, 0.9963, 0.3426], ["Si", 0.4999, 0.7494, 0.3425], ["Ge", 0.7503, 0.5015, 0.3463], ["Si", 0.1223, 0.125, 0.3005], ["Ge", 0.3778, 0.375, 0.3005], ["Si", 0.1223, 0.625, 0.3005], ["Ge", 0.3778, 0.875, 0.3005], ["Si", 0.6223, 0.125, 0.3005], ["Ge", 0.8778, 0.375, 0.3005], ["Si", 0.6223, 0.625, 0.3005], ["Ge", 0.8778, 0.875, 0.3005], ["Si", 0.0027, 0.0, 0.2576], ["Ge", 0.2472, 0.25, 0.2576], ["Si", 0.0027, 0.5, 0.2576], ["Ge", 0.2472, 0.75, 0.2576], ["Si", 0.5027, 0.0, 0.2576], ["Ge", 0.7472, 0.25, 0.2576], ["Si", 0.5027, 0.5, 0.2576], ["Ge", 0.7472, 0.75, 0.2576], ["Si", 0.1223, 0.375, 0.2146], ["Ge", 0.3778, 0.125, 0.2146], ["Si", 0.1223, 0.875, 0.2146], ["Ge", 0.3778, 0.625, 0.2146], ["Si", 0.6223, 0.375, 0.2146], ["Ge", 0.8778, 0.125, 0.2146], ["Si", 0.6223, 0.875, 0.2146], ["Ge", 0.8778, 0.625, 0.2146], ["Si", 0.0027, 0.25, 0.1717], ["Ge", 0.2472, 0.0, 0.1717], ["Si", 0.0027, 0.75, 0.1717], ["Ge", 0.2472, 0.5, 0.1717], ["Si", 0.5027, 0.25, 0.1717], ["Ge", 0.7472, 0.0, 0.1717], ["Si", 0.5027, 0.75, 0.1717], ["Ge", 0.7472, 0.5, 0.1717], ["Si", 0.1223, 0.125, 0.1288], ["Ge", 0.3778, 0.375, 0.1288], ["Si", 0.1223, 0.625, 0.1288], ["Ge", 0.3778, 0.875, 0.1288], ["Si", 0.6223, 0.125, 0.1288], ["Ge", 0.8778, 0.375, 0.1288], ["Si", 0.6223, 0.625, 0.1288], ["Ge", 0.8778, 0.875, 0.1288], ["Si", 0.006, 0.9948, 0.0869], ["Ge", 0.2436, 0.2512, 0.0872], ["Si", 0.0064, 0.5012, 0.0819], ["Ge", 0.2455, 0.7519, 0.085], ["Si", 0.503, 0.9996, 0.0832], ["Ge", 0.7461, 0.2504, 0.0856], ["Si", 0.5062, 0.4998, 0.0876], ["Ge", 0.7531, 0.747, 0.0828], ["Si", 0.1296, 0.3702, 0.0389], ["Ge", 0.3635, 0.1243, 0.0434], ["Si", 0.1039, 0.8586, 0.0415], ["Ge", 0.3893, 0.6272, 0.0453], ["Si", 0.6181, 0.3751, 0.0429], ["Ge", 0.8826, 0.1252, 0.0464], ["Si", 0.6298, 0.8755, 0.0383], ["Ge", 0.8915, 0.6304, 0.0344], ["Si", 0.0147, 0.2262, 0.0014], ["Ge", 0.2149, 0.0063, 0.0019], ["Si", 0.9581, 0.7692, 0.9783], ["Ge", 0.284, 0.4888, 0.9995], ["Si", 0.4771, 0.2639, 0.0056], ["Ge", 0.7808, 0.9942, 0.9974], ["Si", 0.5269, 0.725, 0.9999], ["Ge", 0.7302, 0.5112, 0.9971], ["O", 0.0323, 0.1485, 0.8882], ["Ga", 0.5991, 0.2445, 0.6271], ["Ga", 0.5278, 0.8365, 0.91], ["Zr", 0.951, 0.6834, 0.5995], ["O", 0.3079, 0.1812, 0.9109], ["O", 0.9912, 0.504, 0.7781], ["O", 0.2431, 0.9477, 0.9509], ["Ga", 0.8008, 0.8616, 0.7566], ["Ga", 0.2541, 0.7767, 0.514], ["O", 0.8542, 0.7071, 0.9483], ["O", 0.8042, 0.2034, 0.7233], ["O", 0.4121, 0.9979, 0.8226], ["O", 0.8216, 0.7531, 0.6302], ["O", 0.4512, 0.4544, 0.4695], ["Ga", 0.1189, 0.5095, 0.883], ["Zr", 0.5085, 0.9389, 0.7778], ["Ga", 0.6265, 0.8997, 0.5075], ["O", 0.8566, 0.6985, 0.845], ["O", 0.7527, 0.0494, 0.9466], ["Ga", 0.9759, 0.276, 0.4852], ["Zr", 0.7927, 0.8981, 0.8501], ["O", 0.5033, 0.9462, 0.4745], ["Ga", 0.6113, 0.1131, 0.9313], ["O", 0.6267, 0.4028, 0.6461], ["O", 0.1097, 0.6128, 0.7002], ["O", 0.0948, 0.1157, 0.9785], ["Zr", 0.2512, 0.7439, 0.9259], ["O", 0.1388, 0.6091, 0.4446], ["Ga", 0.7072, 0.5935, 0.7368], ["Ga", 0.39, 0.7547, 0.6704], ["O", 0.1185, 0.374, 0.9204], ["Zr", 0.3161, 0.3696, 0.8146], ["O", 0.0025, 0.8603, 0.7173], ["Ga", 0.3184, 0.1535, 0.628], ["O", 0.1686, 0.0093, 0.7627], ["Zr", 0.0718, 0.4459, 0.6587], ["Ga", 0.1583, 0.2969, 0.5644], ["O", 0.753, 0.4697, 0.9407], ["O", 0.2509, 0.4255, 0.5522], ["O", 0.14, 0.7333, 0.5538], ["O", 0.2424, 0.1779, 0.8359], ["O", 0.9002, 0.5173, 0.6361], ["O", 0.2314, 0.2736, 0.763], ["O", 0.752, 0.917, 0.7067], ["Ga", 0.1683, 0.252, 0.8835], ["O", 0.4324, 0.004, 0.7213], ["O", 0.9231, 0.2971, 0.9711], ["Ga", 0.1339, 0.5795, 0.7562], ["O", 0.1173, 0.5697, 0.6129], ["O", 0.2329, 0.3251, 0.478], ["O", 0.4268, 0.2764, 0.632], ["Zr", 0.9, 0.339, 0.7541], ["O", 0.0814, 0.155, 0.4498], ["Zr", 0.0545, 0.9799, 0.921], ["Ga", 0.6162, 0.4445, 0.8117], ["O", 0.5347, 0.8355, 0.671], ["Ga", 0.9347, 0.6508, 0.7989], ["O", 0.9518, 0.5251, 0.896], ["Zr", 0.615, 0.2512, 0.7431], ["Zr", 0.7932, 0.6305, 0.8987], ["O", 0.4068, 0.5323, 0.6118], ["O", 0.3475, 0.7583, 0.6143], ["Ga", 0.663, 0.0194, 0.5818], ["O", 0.2545, 0.1378, 0.6834], ["O", 0.5754, 0.2632, 0.9054], ["O", 0.0129, 0.3557, 0.7082], ["Ga", 0.2954, 0.2793, 0.7115], ["O", 0.5955, 0.1044, 0.7679], ["O", 0.9038, 0.7562, 0.5477], ["O", 0.9824, 0.2101, 0.7991], ["O", 0.691, 0.9701, 0.6357], ["O", 0.9797, 0.0692, 0.6552], ["O", 0.5466, 0.1642, 0.9793], ["Zr", 0.3361, 0.0129, 0.8771], ["O", 0.7793, 0.0733, 0.849], ["O", 0.6691, 0.4975, 0.8625], ["O", 0.2591, 0.83, 0.4633], ["O", 0.4928, 0.343, 0.798], ["O", 0.4575, 0.3255, 0.7157], ["O", 0.5884, 0.1613, 0.5804], ["Ga", 0.4122, 0.3099, 0.916], ["O", 0.5777, 0.5646, 0.7715], ["O", 0.1707, 0.9433, 0.8769], ["O", 0.9658, 0.9538, 0.475], ["O", 0.7526, 0.9861, 0.535], ["Ga", 0.0982, 0.7765, 0.6829], ["O", 0.0005, 0.9876, 0.5657], ["O", 0.4105, 0.6077, 0.6971], ["O", 0.7761, 0.4515, 0.7176], ["Zr", 0.4382, 0.4448, 0.6613], ["O", 0.3997, 0.3606, 0.9733], ["O", 0.0689, 0.8094, 0.6277], ["O", 0.2893, 0.5303, 0.7748], ["O", 0.9156, 0.9124, 0.9801], ["Ga", 0.9034, 0.1761, 0.8514], ["O", 0.5534, 0.8946, 0.5614], ["Ga", 0.2686, 0.9957, 0.7142], ["Ga", 0.9475, 0.375, 0.9232], ["Ga", 0.142, 0.1571, 0.7908], ["Ga", 0.6971, 0.3689, 0.8976], ["O", 0.41, 0.0123, 0.629], ["Ga", 0.1259, 0.8862, 0.5788], ["Ga", 0.702, 0.8053, 0.663], ["O", 0.2772, 0.9137, 0.5522], ["O", 0.6123, 0.1527, 0.6786], ["Zr", 0.8114, 0.0826, 0.6749], ["O", 0.6204, 0.624, 0.9823], ["O", 0.8094, 0.1825, 0.6203], ["O", 0.6733, 0.788, 0.889], ["O", 0.2546, 0.8412, 0.6922], ["O", 0.5136, 0.0038, 0.9066], ["O", 0.0765, 0.7831, 0.9478], ["O", 0.6312, 0.1174, 0.442], ["Ga", 0.5281, 0.0052, 0.6716], ["O", 0.0201, 0.245, 0.5385], ["O", 0.993, 0.4337, 0.4698], ["Ga", 0.0605, 0.8787, 0.7693], ["O", 0.6144, 0.6207, 0.4462], ["O", 0.7338, 0.349, 0.787], ["O", 0.1488, 0.3958, 0.842], ["O", 0.258, 0.5857, 0.9577], ["O", 0.3768, 0.8248, 0.8865], ["O", 0.9252, 0.9081, 0.8898], ["O", 0.4306, 0.7806, 0.765], ["O", 0.2532, 0.4011, 0.675], ["Zr", 0.2685, 0.5996, 0.5817], ["Ga", 0.8947, 0.9035, 0.5233], ["O", 0.7393, 0.8079, 0.4807], ["O", 0.8196, 0.2434, 0.4755], ["O", 0.6778, 0.6398, 0.683], ["O", 0.8216, 0.6936, 0.7581], ["O", 0.8437, 0.3029, 0.8838], ["O", 0.0614, 0.3157, 0.615], ["O", 0.3746, 0.4015, 0.8721], ["Zr", 0.9779, 0.1498, 0.6007], ["Ga", 0.422, 0.6232, 0.7552], ["Ga", 0.7567, 0.4989, 0.6615], ["O", 0.2033, 0.1507, 0.5888], ["Ga", 0.4071, 0.8956, 0.5871], ["O", 0.3241, 0.6228, 0.5203], ["O", 0.1909, 0.6515, 0.8796], ["O", 0.4578, 0.7742, 0.9584], ["Ga", 0.312, 0.4592, 0.4982], ["O", 0.0869, 0.7196, 0.7863], ["O", 0.6752, 0.8755, 0.7954], ["O", 0.9153, 0.9089, 0.7956]]}, "definitions": "The barrier for holes is the channel's valence edge less the insulator's, and that for electrons is the insulator's conduction edge less the channel's. By our own rule, the glass's valence edge passes over one filled level for every 20 anions, which in oxides usually puts it 0.2 to 0.7 eV under the highest, and with nitrogen can put it further. Its conduction edge passes over up to as many empty levels that are spread over fewer than ten atoms.", "run_times": ["r²SCAN and HSE06 on the channel's crystal in our DFT code (8 atoms): 40 s on 16 vCPUs (AMD EPYC).", "melt, quench and vibrations of the glass with PET-MAD, 6 runs (114 atoms): 2,698 to 2,878 s each on 4 vCPUs (AMD EPYC).", "r²SCAN relaxation of the glass in our DFT code, 6 runs (114 atoms): 90 to 799 s each on 16 vCPUs (AMD EPYC, Intel Xeon).", "levels of the glass in our DFT code, once with HSE06 and twice with dielectric-dependent PBE0, 6 runs (114 atoms): 331 to 737 s each on 16 vCPUs (AMD EPYC, Intel Xeon).", "melt and quench of the insulator on the channel with PET-MAD, 10 runs (234 atoms): 567 to 1,895 s each on 16 vCPUs (AMD EPYC, Intel Xeon).", "r²SCAN relaxation of the stack in our DFT code, 10 runs (234 atoms): 192 to 369 s each on 16 vCPUs (AMD EPYC, Intel Xeon)."]}